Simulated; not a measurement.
{"material": "amorphous Sn₄₃Ga₃₉In₁₈ oxide", "family": "amorphous oxide semiconductors", "design": {"base": "Sn", "second": "In", "second_percent": 18, "third": "Ga", "third_percent": 39, "fourth": null, "fourth_percent": 0}, "nominal_atomic_percent": {"Ga": 14.36, "In": 6.63, "O": 63.17, "Sn": 15.84}, "method": "One cell of this glass, which learned potentials quenched from the melt and DFT then relaxed. One cell's values scatter about the glass's. Springs kept the hot anions from pairing. So fast a quench leaves more disorder than a real glass has, and the composition may really crystallise or unmix. VASP then calculated the cells in r²SCAN+rVV10 at one k-point, without spin. A cell counts as relaxed if no force is over 0.15 eV/Å. A learned potential proposes how the ions follow a strain or a field, and directions in which it slides are pinned. That can leave one cell's modulus a fifth too high. The moduli are Voigt's averages, an upper bound. Neighbours are counted within 1.32 times the cation's usual distance to its three nearest anions, and their means are over the cations. The mean bond length averages each kind of bond's median. The formation energy is from the elements' crystals and molecules, whose runs had their own cutoff and k-meshes, with no correction. The electrons' responses are plain r²SCAN's. ε∞ is from our DFT code, by perturbation theory on a 3×3×3 mesh, with the cells as VASP had relaxed them. The ions' part of κ is VASP's, with Born charges from a finite field at one k-point. The spectrum is VASP's, of independent electrons on a 3×3×3 mesh, with the empty bands raised by HSE06's shift. Tauc's line is fitted where α is 30,000 to 200,000 per cm, and no gap is given where it ends well below the cells' lowest transitions. The index is at 633 nm, from our DFT code's ε∞, with that spectrum's dispersion.", "check_against_measurements": {"summary": "Against measurements on dense films and bulk glasses of oxides and oxynitrides, this method's mean error, and its root-mean-square error in a change, were: density 1% low and 5% (45 cases); Young's modulus 18% low and 21% (29 cases); index 1% high and 3% (34 cases); dielectric constant κ 3% low and 37% (76 cases); Tauc gap 13% low and 23% (31 cases, and 1 with no value). Over amorphous materials of all sorts, they were 1% high and 2% for 50 bond lengths, and 1% high and 13% for 53 coordination numbers. No formation energy or thermal conductivity was compared. Those cases had ε∞ from VASP's finite field at one k-point, so the index and κ with our DFT code's ε∞ haven't been compared with measurements.", "properties": {"density": {"bar": "met", "least_change_taken_as_resolved": "12%"}, "Young's modulus": {"bar": "missed, with an error in a change of 21% (23% among films), against a bar of 11% and 64% for predicting no change", "least_change_taken_as_resolved": "26%"}, "refractive index": {"bar": "missed, with an error in a change of 4.1% among films, against a bar of 3.5% and 19% for predicting no change", "least_change_taken_as_resolved": "7%"}, "dielectric constant κ": {"bar": "missed, with an error in a change of 37% (45% among films), against a bar of 15% and 90% for predicting no change", "least_change_taken_as_resolved": "57%"}, "mean bond length": {"bar": "missed, with an error in a change of 2.7% among films, against a bar of 2% and 22% for predicting no change", "least_change_taken_as_resolved": "4%"}, "mean coordination number": {"bar": "missed, with an error in a change of 13% (15% among films), against a bar of 10% and 69% for predicting no change", "least_change_taken_as_resolved": "17%"}}}, "atoms_in_the_cell": {"Ga": 15, "In": 7, "O": 65, "Sn": 16}, "density_g_per_cm3": 6.372, "youngs_modulus_gpa": 139.323, "mean_coordination": 5.553, "mean_bond_length_angstrom": 2.04, "formation_energy_ev_per_atom": -1.862, "static_dielectric_constant": 14.671, "refractive_index": 2.084, "bulk_modulus_gpa": 112.759, "shear_modulus_gpa": 53.831, "electronic_dielectric_constant": 4.159, "hse06_gap_between_levels_at_gamma_ev": 2.561, "failures": [], "structure_from_the_learned_potential": {"cubic_cell_side_angstrom": 10.782, "positions_angstrom": {"Ga": [[9.001, 2.495, 1.777], [9.781, 5.545, 6.9], [0.731, 1.098, 6.526], [2.374, 1.03, 0.094], [7.496, 8.896, 0.26], [6.738, 3.145, 6.422], [5.813, 10.624, 5.855], [8.648, 10.603, 2.859], [3.051, 8.841, 4.948], [7.753, 5.625, 4.353], [2.24, 3.618, 2.451], [7.642, 7.804, 7.171], [7.171, 5.902, 1.265], [0.442, 3.462, 10.35], [3.752, 2.69, 5.646]], "In": [[5.263, 3.872, 3.104], [10.241, 0.236, 10.21], [10.47, 5.472, 2.112], [8.673, 0.209, 7.112], [0.804, 0.354, 2.828], [4.736, 6.131, 5.822], [0.464, 8.419, 0.842]], "O": [[10.075, 1.032, 1.488], [9.129, 6.5, 3.413], [9.391, 8.07, 7.994], [8.077, 4.021, 5.348], [9.44, 3.348, 10.687], [3.825, 0.129, 1.044], [0.924, 7.206, 2.378], [8.618, 6.759, 5.88], [4.306, 8.072, 2.128], [9.404, 8.838, 10.628], [2.219, 2.164, 6.867], [5.862, 9.75, 10.708], [2.086, 9.783, 6.343], [9.851, 9.65, 5.743], [2.557, 10.105, 3.56], [6.064, 1.506, 9.879], [9.793, 1.964, 6.607], [4.551, 1.063, 5.042], [8.504, 1.519, 3.565], [0.903, 1.746, 9.944], [0.558, 1.488, 4.61], [9.093, 5.279, 8.511], [4.945, 9.154, 4.941], [1.132, 4.295, 1.05], [6.965, 1.295, 6.312], [5.067, 2.119, 2.088], [3.47, 7.617, 6.627], [7.184, 9.505, 6.762], [0.614, 7.66, 5.145], [3.283, 10.488, 9.466], [0.778, 6.432, 7.297], [9.793, 3.677, 2.935], [1.477, 5.012, 3.499], [10.209, 9.486, 2.859], [2.168, 1.78, 1.923], [7.39, 2.43, 0.912], [4.608, 2.756, 7.407], [3.372, 2.405, 9.769], [3.32, 2.889, 3.857], [4.431, 8.022, 9.298], [1.216, 10.266, 0.562], [7.049, 4.809, 2.739], [6.199, 6.531, 7.339], [6.937, 7.722, 1.633], [7.82, 9.223, 3.913], [7.04, 3.628, 8.168], [0.31, 6.685, 10.353], [3.674, 5.469, 8.874], [8.908, 5.985, 0.702], [8.59, 0.892, 9.151], [2.634, 7.464, 0.315], [7.859, 10.5, 1.211], [7.286, 7.587, 9.55], [0.076, 10.636, 7.885], [6.055, 5.258, 10.742], [6.177, 6.722, 4.377], [1.644, 8.416, 8.689], [1.253, 4.45, 8.991], [5.386, 3.991, 5.283], [5.677, 10.486, 2.78], [3.009, 4.715, 6.265], [3.725, 4.864, 2.028], [10.684, 4.534, 5.661], [4.782, 10.494, 7.416], [3.103, 6.961, 4.316]], "Sn": [[4.017, 9.034, 0.285], [5.578, 6.362, 9.224], [6.119, 0.76, 1.014], [7.799, 2.682, 9.678], [1.516, 5.801, 5.353], [1.89, 6.461, 9.185], [9.22, 6.861, 9.677], [2.88, 3.643, 8.185], [5.998, 8.511, 3.302], [2.848, 6.626, 2.297], [9.577, 8.202, 4.356], [3.381, 9.142, 7.894], [3.9, 0.811, 3.122], [0.35, 8.719, 7.056], [4.575, 1.181, 8.71], [9.695, 2.802, 4.771]]}}, "structure_relaxed_by_dft": {"cubic_cell_side_angstrom": 10.766, "positions_angstrom": {"Ga": [[8.972, 2.516, 1.794], [9.759, 5.518, 6.888], [0.743, 1.056, 6.515], [2.356, 1.023, 0.081], [7.476, 8.875, 0.24], [6.701, 3.173, 6.444], [5.816, 10.614, 5.846], [8.637, 10.604, 2.842], [3.03, 8.827, 4.937], [7.753, 5.621, 4.364], [2.252, 3.611, 2.429], [7.623, 7.798, 7.179], [7.178, 5.872, 1.278], [0.426, 3.472, 10.329], [3.737, 2.674, 5.633]], "In": [[5.276, 3.851, 3.096], [10.183, 0.254, 10.205], [10.471, 5.467, 2.119], [8.658, 0.235, 7.129], [0.805, 0.354, 2.812], [4.72, 6.12, 5.783], [0.435, 8.413, 0.849]], "O": [[10.029, 1.026, 1.504], [9.131, 6.497, 3.41], [9.386, 8.035, 7.983], [8.082, 4.031, 5.39], [9.41, 3.374, 10.714], [3.811, 0.116, 1.042], [0.935, 7.21, 2.38], [8.603, 6.752, 5.875], [4.299, 8.06, 2.114], [9.375, 8.839, 10.594], [2.223, 2.144, 6.861], [5.848, 9.743, 10.66], [2.078, 9.798, 6.348], [9.838, 9.645, 5.746], [2.547, 10.085, 3.551], [6.044, 1.529, 9.867], [9.801, 1.963, 6.613], [4.561, 1.061, 5.02], [8.477, 1.53, 3.59], [0.874, 1.748, 9.924], [0.559, 1.461, 4.604], [9.101, 5.225, 8.521], [4.936, 9.135, 4.935], [1.153, 4.312, 1.031], [6.946, 1.323, 6.349], [5.041, 2.114, 2.07], [3.446, 7.597, 6.609], [7.178, 9.508, 6.761], [0.638, 7.669, 5.134], [3.275, 10.456, 9.449], [0.774, 6.421, 7.283], [9.816, 3.67, 2.951], [1.496, 5.013, 3.485], [10.198, 9.46, 2.838], [2.148, 1.779, 1.9], [7.349, 2.449, 0.941], [4.608, 2.746, 7.392], [3.357, 2.391, 9.749], [3.302, 2.873, 3.846], [4.45, 7.969, 9.28], [1.196, 10.258, 0.571], [7.078, 4.766, 2.744], [6.179, 6.516, 7.295], [6.907, 7.697, 1.614], [7.811, 9.206, 3.895], [6.933, 3.728, 8.199], [0.314, 6.683, 10.333], [3.685, 5.432, 8.866], [8.916, 6.004, 0.715], [8.567, 0.996, 9.139], [2.641, 7.422, 0.302], [7.84, 10.485, 1.191], [7.271, 7.549, 9.503], [0.052, 10.606, 7.909], [6.134, 5.173, 10.691], [6.166, 6.705, 4.347], [1.655, 8.397, 8.68], [1.249, 4.446, 8.963], [5.379, 3.995, 5.264], [5.673, 10.469, 2.766], [2.999, 4.7, 6.257], [3.753, 4.859, 2.021], [10.684, 4.517, 5.644], [4.775, 10.474, 7.4], [3.114, 6.945, 4.301]], "Sn": [[4.014, 9.008, 0.27], [5.593, 6.28, 9.183], [6.102, 0.761, 1.002], [7.741, 2.771, 9.697], [1.514, 5.795, 5.347], [1.899, 6.443, 9.176], [9.213, 6.835, 9.658], [2.875, 3.629, 8.166], [5.987, 8.498, 3.292], [2.848, 6.609, 2.286], [9.574, 8.203, 4.351], [3.395, 9.109, 7.884], [3.895, 0.8, 3.112], [0.354, 8.703, 7.059], [4.567, 1.172, 8.695], [9.692, 2.794, 4.782]]}}, "run_times": ["r²SCAN response to a field in our DFT code, 4 runs (98 to 103 atoms): 28 to 34 s each on one H100."]}